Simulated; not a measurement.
{"formula": "LiBa4W2N7", "space_group": "P2/c", "property": "orbital make-up of the electronic states", "method": {"name": "r²SCAN, with Löwdin's projections of the states", "program": "our DFT code", "known_error": "In our tests on 61 crystals, our DFT code and VASP agreed within 0.05 eV on a centre and 1 point on a share nine times in ten, but another choice of orbitals often changes a share by 10 to 60% of itself, and typically moves a centre by 0.1 eV, or by 0.3 for an early metal's d and 0.7 for a metal's p."}, "notes": ["Our DFT code projects the states on free atoms' orbitals, made orthogonal by Löwdin's method, and our own script averages over energy, so counts and shares are approximate.", "A shell's centre is the mean energy of the middle 80% of its filled states, over all its element's atoms, and its marks are the means around their 10% and 90% points. Its count includes its share of the bonds, so a formally empty shell has one too.", "What a shell has below the lowest energy that is counted, as in the 2s bands of N, O and F, is left out, so its count can be short.", "Energies are from the valence-band top, and states are counted down to −12 eV, or −17 for Ba 5p. A shell may have gaps between its marks, so its centre is a mean and needn't be a level. Weight in a distant band can pull a mark far out, and the centre too.", "The shares of the highest filled and the lowest empty state are means over any states that are degenerate with them. Those within 0.3 eV can differ, since a flatter band nearby can outweigh that state.", "The rest of the states lies in shells that aren't named, such as most elements' outer s, or in no orbital, as between the atoms. Most metals' empty p shells aren't projected on, so their neighbours' counts and shares take in part of that weight.", "The empty d shell of Ba is projected on for the shares, and not for the counts.", "The d shell of Ba is wide enough to take in part of the neighbours' states, so its weight in the filled states can be too high.", "These states are calculated without spin–orbit coupling, which would split Ba 5p and W 5d.", "The remaining notes are on the crystal's structure and ground state.", "The gap in r²SCAN is typically 20 to 30% too narrow, by our tests."], "values": {"filled_shells": {"Ba 5p": {"electrons_per_atom": 6.0, "centre_eV": -11.99, "lower_mark_eV": -13.4, "upper_mark_eV": -11.1}, "W 5d": {"electrons_per_atom": 3.8, "centre_eV": -3.25, "lower_mark_eV": -6.1, "upper_mark_eV": -2.3}, "N 2p": {"electrons_per_atom": 4.4, "centre_eV": -1.85, "lower_mark_eV": -3.8, "upper_mark_eV": -0.3}}, "shares_within_0.3_eV_of_the_valence_band_top_percent": {"N 2p": 89, "Ba 5d": 6, "W 5d": 1, "the rest": 4}, "shares_within_0.3_eV_of_the_conduction_band_bottom_percent": {"Ba 5d": 51, "W 5d": 28, "N 2p": 15, "the rest": 6}, "shares_of_the_highest_filled_state_percent": {"N 2p": 92, "Ba 5d": 3, "the rest": 5}, "shares_of_the_lowest_empty_state_percent": {"Ba 5d": 53, "W 5d": 29, "N 2p": 12, "the rest": 5}}, "structure": {"cell": {"a": 10.42, "b": 6.48, "c": 17.314, "beta": 117.3}, "sites": [["Li", "4g", 0.1339, 0.0396, 0.2611], ["Ba", "2e", 0, 0.5124, 0.25], ["Ba", "2f", 0.5, 0.8068, 0.25], ["Ba", "4g", 0.1958, 0.3541, 0.1206], ["Ba", "4g", 0.243, 0.2222, 0.4839], ["Ba", "4g", 0.3469, 0.2705, 0.9253], ["W", "4g", 0.0188, 0.1685, 0.5977], ["W", "4g", 0.4523, 0.2727, 0.3455], ["N", "2a", 0, 0, 0], ["N", "2f", 0.5, 0.2601, 0.25], ["N", "4g", 0.0675, 0.0257, 0.8472], ["N", "4g", 0.0755, 0.4205, 0.9347], ["N", "4g", 0.2084, 0.2215, 0.6745], ["N", "4g", 0.2556, 0.3144, 0.3066], ["N", "4g", 0.4447, 0.4881, 0.0832], ["N", "4g", 0.4811, 0.033, 0.091]], "relaxed_in": "r²SCAN", "starting_structure": "a measured one from the Crystallography Open Database"}, "ground_state": {"method": "r²SCAN", "program": "our DFT code", "energy_above_hull_meV_per_atom": 0, "magnetic_order": "none"}, "notes_on_the_results": {"notes": ["The highest energy at which Ba 5p holds most of the states is −11.08 eV, and the next band begins 6.30 eV above that."]}, "run_times": {"this_property": ["Our DFT code, r²SCAN single point with density of states, 2 runs (56 atoms, 36 k-points, 216-point k-mesh for the density of states): 5.3 to 6.2 min each on 16 vCPUs (AMD EPYC).", "Of these, the runs added for the analysis of the shells (methods run: r²SCAN) used 85 vCPU-minutes.", "Of these, the runs added for the analysis of the band edges (methods run: r²SCAN) used 99 vCPU-minutes.", "A calculation may also rest on runs that weren't added for it."]}}